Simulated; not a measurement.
{"formula": "Cs2UBr6", "space_group": "Fm-3m", "property": "infrared spectrum", "method": {"name": "r²SCAN+U (U = 1 eV on uranium), from the harmonic vibrations at Γ and the Born charges, with those charges from Berry phases, and with the electronic permittivity in HSE06", "program": "dft", "known_error": "In our tests of r²SCAN on 200 measured infrared and Raman lines of 41 crystals, half of the frequencies were within 1.6% and nine in ten within 7%, soft ones worst, but no intensity was compared with a measurement; none of those tests was on a magnet."}, "notes": ["In our tests HSE06's electronic permittivity was 5% below the measured one in MnO, and 7 to 25% below PBEsol+U's in four oxides.", "By symmetry, the optical modes are A1g + Eg + 2T2g, seen in Raman spectra alone; 3T1u, seen in infrared spectra alone; and T1g + T2u, seen in neither.", "Only a few kinds of bond are examined in naming a mode's motion, so it may also stretch others.", "The magnetic order has less symmetry than the atoms, and the modes are averaged over its domains, so any splitting that it causes is left out.", "The lines are at their harmonic, transverse frequencies. Stability away from Γ wasn't calculated. Intensities are areas, averaged over directions and for a mole of the formula as it's written. A relative one has the largest as 100, and is null where symmetry forbids the line. Only the main shares of the kinetic energy are given.", "The values leave out spin–orbit coupling.", "The remaining notes are on the crystal's structure and ground state.", "The ground state's moments on uranium are the spins alone, without the orbital moments that spin–orbit coupling brings. The real moments on uranium, and their order, may be quite different, or they may vanish.", "In our tests on UO₂, CeO₂ and CeF₃, the gap in r²SCAN+U was about 1 to 3 eV too narrow (against the measured gaps in Chen and Kaltsoyannis, J. Phys. Chem. C 126, 11426, 2022; Lukens et al., Chemical Science, 2023; and Itoh et al., Journal of Luminescence, 2009).", "With spin–orbit coupling a gap in r²SCAN+U is usually too narrow, so it needn't be nearer the real one than the gap without.", "r²SCAN+U can choose the wrong magnetic order, or give one to a crystal that really has none.", "With a U, an order of the f orbitals can distort a crystal far more than it really does."], "caution": "Some of these results are doubtful; see the notes after them.", "structure": {"cell": {"a": 11.227}, "sites": [["Cs", "8c", 0.25, 0.25, 0.25], ["U", "4a", 0, 0, 0], ["Br", "24e", 0.2482, 0, 0]], "relaxed_in": "r²SCAN+U (U = 1 eV on uranium)", "starting_structure": "a calculated one from the Materials Project"}, "values": {"infrared_active_lines": 3, "strongest_line_cm-1": 187, "its_intensity_km_per_mol": 409, "total_intensity_km_per_mol": 561, "highest_polar_longitudinal_frequency_cm-1": 205, "lines": [{"frequency_cm-1": 17, "symmetry": "T1g", "relative_intensity": null, "raman_active": false, "kinetic_energy": "Br 100%", "motion": "turns UBr₆ groups"}, {"frequency_cm-1": 38, "symmetry": "T2g", "relative_intensity": null, "raman_active": true, "kinetic_energy": "Cs 100%"}, {"frequency_cm-1": 41, "symmetry": "T1u", "relative_intensity": 24, "raman_active": false, "kinetic_energy": "Cs 73%, Br 17%"}, {"frequency_cm-1": 54, "symmetry": "T2u", "relative_intensity": null, "raman_active": false, "kinetic_energy": "Br 100%", "motion": "bends UBr₆ groups"}, {"frequency_cm-1": 78, "symmetry": "T1u", "relative_intensity": 13, "raman_active": false, "kinetic_energy": "Br 73%, U 27%", "motion": "bends UBr₆ groups"}, {"frequency_cm-1": 79, "symmetry": "T2g", "relative_intensity": null, "raman_active": true, "kinetic_energy": "Br 100%", "motion": "bends UBr₆ groups"}, {"frequency_cm-1": 145, "symmetry": "Eg", "relative_intensity": null, "raman_active": true, "kinetic_energy": "Br 100%", "motion": "stretches U–Br antisymmetrically"}, {"frequency_cm-1": 187, "symmetry": "A1g", "relative_intensity": null, "raman_active": true, "kinetic_energy": "Br 100%", "motion": "stretches U–Br symmetrically"}, {"frequency_cm-1": 187, "symmetry": "T1u", "relative_intensity": 100, "raman_active": false, "kinetic_energy": "Br 61%, U 39%", "motion": "stretches U–Br antisymmetrically"}]}, "ground_state": {"method": "r²SCAN+U", "program": "dft", "energy_above_hull_meV_per_atom": 0, "magnetic_order": "ferromagnetic", "kind_of_order_is_decided_in_this_method": false}, "notes_on_the_results": {"notes": ["The Born charges, as means over directions and each element's atoms, are 1.32 for Cs, 3.76 for U and −1.07 for Br. A line's dipole needn't follow from the mean Born charges, since their principal values run from −1.82 to −0.69 for Br. A flat surface's strongest phonon polariton, at which the permittivity is −1, lies at 200 cm⁻¹.", "The lowest vibration at Γ, at 17 cm⁻¹, is too near zero to tell whether the crystal would distort.", "The remaining notes are on the crystal's structure and ground state.", "The crystal's relaxation began in space group I4/mmm with 9 atoms in the primitive cell, and ended within 0.03 Å of the higher symmetry of space group Fm-3m.", "The magnetic order is undecided, since the lowest states are too close to rank with confidence. The spins lie 7.9 Å or more apart and hardly couple, so they would be paramagnetic at all but the lowest temperatures.", "The gap depends on the order: in r²SCAN+U and on the same k-points, another state, with opposed spins and no net moment, has a gap that is 0.09 eV wider.", "An order of the f orbitals strains the crystal by up to 0.4% and shifts atoms by up to 0.01 Å, which is averaged out in the structure that is given."]}, "run_times": {"this_property": ["r²SCAN+U finite-difference Γ-point phonons with their ground state (9 atoms, 48 k-points, spin-polarised): 17 min on 16 vCPUs (Intel Xeon).", "r²SCAN+U single point with Berry-phase polarisation, 6 runs (9 atoms, 4×4×4 k-mesh, spin-polarised): 94 s to 2.6 min each on 4 vCPUs (Intel Xeon), summing to 13 min.", "r²SCAN+U single point with Berry-phase polarisation, 11 runs (9 atoms, 4×4×4 k-mesh, spin-polarised): 40 s to 1.9 min each on 16 vCPUs (Intel Xeon), summing to 14 min.", "HSE06 single point (9 atoms, 16 k-points, spin-polarised): 9.6 min on 16 vCPUs (Intel Xeon).", "HSE06 DFPT permittivity and Born charges with their ground state (9 atoms, 16 k-points, spin-polarised): 25 min on 32 vCPUs (Intel Xeon).", "Together these used 25 vCPU-hours."]}}